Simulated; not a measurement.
{"formula": "Sc3AlTe6", "space_group": "Cmc2_1", "property": "electric field gradients and quadrupole couplings", "method": {"name": "r²SCAN+rVV10", "program": "dft", "known_error": "In our tests on 74 crystals, 83 quadrupole couplings of various elements lay typically 10% from the measured ones, and within 25% four times in five, though small ones can be far off."}, "notes": ["The gradients are for atoms at rest. Vzz is the tensor's principal value of largest size. A coupling is the size of eQVzz/h, for the isotope's tabulated quadrupole moment Q (Stone, IAEA, INDC(NDS)-0833, 2021). A site's number counts its element's sites in the structure's order.", "Spin–orbit coupling is left out, which can move the gradients at and beside Te. In our tests it moved some heavy elements' by next to nothing, and Bi's in Bi₂Se₃ by over half.", "The remaining notes are on the crystal's structure and ground state.", "Without spin–orbit coupling, a narrow gap in r²SCAN+rVV10 of a compound of Sb, Te, Hg or Tl can be too wide as well as too narrow."], "caution": "Some of these results are doubtful; see the notes after them.", "structure": {"cell": {"a": 11.592, "b": 14.324, "c": 6.958}, "sites": [["Sc", "4a", 0, 0.0934, 0], ["Sc", "8b", 0.1811, 0.4038, 0.1081], ["Al", "4a", 0, 0.2921, 0.6408], ["Te", "4a", 0, 0.2798, 0.2681], ["Te", "4a", 0, 0.4605, 0.7932], ["Te", "8b", 0.1644, 0.0384, 0.3017], ["Te", "8b", 0.1728, 0.2245, 0.8347]], "relaxed_in": "r²SCAN+rVV10", "starting_structure": "a calculated one from the Alexandria database"}, "values": {"sites": {"Sc1": {"Vzz_1e21_V_per_m2": -2.03, "asymmetry": 0.45, "isotope": "45Sc", "quadrupole_coupling_size_MHz": 10.8, "highest_NQR_line_MHz": 2.27}, "Sc2": {"Vzz_1e21_V_per_m2": -2.53, "asymmetry": 0.13, "isotope": "45Sc", "quadrupole_coupling_size_MHz": 13.4, "highest_NQR_line_MHz": 2.88}, "Al": {"Vzz_1e21_V_per_m2": 0.9, "asymmetry": 0.85, "Vzz_axis": "at 71° to its shortest bond (to Te)", "isotope": "27Al", "quadrupole_coupling_size_MHz": 3.18, "highest_NQR_line_MHz": 0.861}, "Te1": {"Vzz_1e21_V_per_m2": 23.3, "asymmetry": 0.1}, "Te2": {"Vzz_1e21_V_per_m2": 8.82, "asymmetry": 0.25}, "Te3": {"Vzz_1e21_V_per_m2": -3.46, "asymmetry": 0.68}, "Te4": {"Vzz_1e21_V_per_m2": 14.4, "asymmetry": 0.75}}}, "ground_state": {"method": "r²SCAN+rVV10", "program": "dft", "energy_above_hull_meV_per_atom": 104, "magnetic_order": "none"}, "notes_on_the_results": {"notes": ["By Löwdin's projections, Al's p orbital along the axis of Vzz holds 0.60 electrons, and the two across it 0.64 each on average. These counts move charge from anions to cations, so they compare only between sites with like neighbours, and to about 0.03 electron. In our tests an imbalance of under 0.2 electron followed the gradient poorly.", "Where the asymmetry is near 1, Vzz's sign and axis say little."]}, "run_times": {"this_property": ["r²SCAN+rVV10 single point with electric field gradients (20 atoms, 64 k-points): 27 s on 16 vCPUs (AMD EPYC).", "r²SCAN+rVV10 single point (20 atoms, 64 k-points): 35 s on 16 vCPUs (AMD EPYC).", "Together these used 17 vCPU-minutes."]}}